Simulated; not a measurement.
{"fragment": "H", "formula": "H", "covered_by": "H*, 8 in the cell, or 5.1 a nm²", "face": "PtSi(011)", "about": "Part of a network of reactions for the thermal atomic layer deposition of PtSi on itself. The slab was cut from the crystal at rev-vdW-DF2's lattice (a = 5.657, b = 3.626, c = 5.967 Å), and is 8.2 Å thick, with its lowest 50% of atoms held and Si outermost. In rev-vdW-DF2 it had the lowest surface energy of 37 endings of 9 low-index faces that aren't polar, each in its smallest cell, at chemical potentials midway between those of the film's equilibria with its two neighbouring solids. In rev-vdW-DF2's tests of this slab with Cl, CO and an adatom, a finer k-mesh than the energies' moved an energy of adsorption by up to 0.02 eV (1.4%), and more held layers by 0.11 eV (9.7%), where the percentages are of those energies' mean size.", "method": "Plane-wave PAW DFT in our DFT code. rev-vdW-DF2 made the structures and vibrations, from starts that learned potentials proposed, and r²SCAN+rVV10, optB88-vdW and RPBE are single points on those structures. optB88-vdW is close kin to rev-vdW-DF2, so their agreement shows little. RPBE has no dispersion, so it binds large fragments too weakly, to the slab and to each other. A star marks what is adsorbed. Energies are electronic, with no zero-point energy unless they say so. PET-MAD ran with D3 dispersion. The slab is Pt48Si48, with its lowest 48 atoms held, in a cell of 1.58 nm² by 22.5 Å, with a dipole correction. Its k-mesh is 2×2 shifted for structures and 2×2 shifted for energies, which are extrapolated from a Gaussian smearing of 0.2 eV. Each energy had a search for lower electronic states. rev-vdW-DF2's also tested for a magnet, and the other methods have spin only where it found one. In a bond or a structure the slab's atoms are marked (s) and the layer's (l), and z is from the slab's highest atom under the layer alone. Atoms count as bonded within 1.22 times the sum of their covalent radii plus 0.1 Å, and hollows of different stacking aren't told apart. Wavenumbers are with the slab held still, so by the reduced mass the stretch of a bond to one of its atoms is too low, by up to about half where that atom is much the lighter. The layer is held still too, so the stretch of a heavy atom's bond to one of its light atoms can be several times too low. The layer's copies are spectators, and whatever the equation names is added to them. Every structure has that same count, which stay whole on the slab but are arranged anew, and its energy is taken against the layer alone, as its own search arranged it, which needn't be the lowest way. What is added can squeeze the spectators into the rest of a small cell, which can cost more than on a wide face at this coverage. Only a metal atom that is added, bare or in a complex, may bond to spectators, and not if one of its ligands is their like. Any other bond to one counts as another species, and so as another step. Whether such a layer would form, or last at a process's temperature, isn't tested here.", "the_layer_alone_in_rev-vdW-DF2": {"copies_by_their_bonds": {"H to 1 Si": 8}}, "known_errors": ["Against 9 binding energies of H, O and small molecules on Ru, Rh and Ir, derived from measurements, the mean absolute error was 0.33 eV (29% of the mean size) in rev-vdW-DF2, 0.49 (43%) in r²SCAN+rVV10, 0.33 (29%) in optB88-vdW and 0.29 (25%) in RPBE. In rev-vdW-DF2, all of them were too strong. RPBE's error is mostly that of NH₃ and two alkanes, which it binds too weakly or not at all. In rev-vdW-DF2, 7 differences between them of over 0.2 eV (0.61 on average) were 25% off, and 100% had the right sign. So rev-vdW-DF2 missed our pass mark (0.2 eV and 25%, with differences under 50% off and 85% right in sign). Trends between faces are barely tested. No measured case had a halogen, a precursor or a large ligand, or was on Mo or a compound.", "That check is of clean faces. Among spectators only two values were checked, water's binding among O on Ru and CO's barrier to burning among O on Rh (with 0.44 of a layer, against the measured 0.5), and the mean absolute error was 0.18 eV (20% of the mean size) in rev-vdW-DF2, 0.33 (37%) in r²SCAN+rVV10, 0.18 (21%) in optB88-vdW and 0.27 (30%) in RPBE. These are too few for a pass.", "A lower arrangement may exist. A fragment that is no step's reactant has seldom had such a start.", "Of 161 random states and tops on covered faces, a search twice as long from another seed found one lower by over 0.1 eV for 29 (18%), by 1.12 eV at most, and only a higher one for 25. It found one for 1 of the 2 that had none.", "In 14 random cases with no spin in the narrower cells, VASP's r²SCAN+rVV10 gave the saddles' heights over their two ends within 0.008 eV of this program's on average (1.0% of their mean size), and 0.04 eV at worst."], "search": "The learned potential PET-MAD relaxed 60 starts, and then 32 changes to the lowest. Some were set aside, as a spectator rose out of contact with the slab (4 starts). Another learned potential relaxed the lowest again. DFT relaxed 5 of the proposed structures.", "reaction": "0.5 H2(g) → H*", "its_energy_eV": {"covered": {"rev-vdW-DF2": 0.05, "r²SCAN+rVV10": 0.0, "optB88-vdW": 0.09, "RPBE": 0.21, "range": "0.21 eV, of values near zero (0.09 eV without RPBE)", "signs": "too near zero to tell"}, "clean": {"rev-vdW-DF2": -0.64, "r²SCAN+rVV10": -0.82, "optB88-vdW": -0.64, "RPBE": -0.59}}, "rise_from_the_clean_face_eV": {"rev-vdW-DF2": 0.7, "r²SCAN+rVV10": 0.81, "optB88-vdW": 0.73, "RPBE": 0.8, "range": "0.11 eV, 14% of their mean size (0.11 eV without RPBE)", "signs": "agree"}, "in_rev-vdW-DF2": {"bonded": "H to 1 Pt", "bonded_on_the_clean_face": "H to 1 Si", "bonds_to_the_slab_Å": {"H1–Pt(s)": [1.63]}, "bader_charge_e": -0.07, "work_function_eV": {"the_layer_alone": 4.92, "with_it": 4.92}, "wavenumbers_cm-1": "458 522 1956", "to_the_nearest_spectators_Å": ["H1–H(l) 2.90", "H1–H(l) 2.96", "H1–H(l) 3.31"], "structure_Å": "H1 0.00 0.00 0.78; Pt(s) -0.29 0.47 -0.75; H(l) 0.16 2.79 1.54; H(l) -2.86 0.33 1.46; H(l) 1.95 -2.59 1.45"}, "run_times": ["a search for a fragment's layers with the learned potential PET-MAD (133 atoms): 5,691 s on 16 vCPUs (AMD EPYC).", "anneals by molecular dynamics, and relaxations with a learned potential, and not DFT (104 atoms): 139 s on one shared H100.", "relaxations with a learned potential, and not DFT, 2 runs (104 to 105 atoms): 1 s each on one shared H100.", "rev-vdW-DF2 relaxation of a slab in our DFT code, 7 runs (104 to 105 atoms): 55 to 227 s each on 16 vCPUs (AMD EPYC, Intel Xeon).", "rev-vdW-DF2 single point on a slab in our DFT code, with a search for lower electronic states, 4 runs (104 to 105 atoms): 26 to 657 s each on 16 vCPUs (AMD EPYC, Intel Xeon).", "a search for a fragment's poses with the learned potential PET-MAD (97 atoms): 71 s on 16 vCPUs (AMD EPYC).", "a search for a fragment's poses among spectators with the learned potential PET-MAD (105 atoms): 221 s on 16 vCPUs (AMD EPYC).", "r²SCAN+rVV10 single point on a slab in our DFT code, with a search for lower electronic states, 2 runs (104 to 105 atoms): 155 to 246 s each on 16 vCPUs (AMD EPYC).", "optB88-vdW single point on a slab in our DFT code, with a search for lower electronic states, 2 runs (104 to 105 atoms): 75 to 123 s each on 16 vCPUs (AMD EPYC, Intel Xeon).", "RPBE single point on a slab in our DFT code, with a search for lower electronic states, 2 runs (104 to 105 atoms): 31 to 78 s each on 16 vCPUs (AMD EPYC, Intel Xeon).", "rev-vdW-DF2 force constants of an adsorbate by finite differences in our DFT code (105 atoms): 263 s on 16 vCPUs (Intel Xeon)."]}